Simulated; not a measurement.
{"formula": "NiPdS4", "space_group": "C2/c", "property": "lattice thermal conductivity", "of": {"temperature_K": 300}, "method": {"name": "the phonons' Boltzmann equation with three-phonon, four-phonon and isotope scattering but none by electrons, and wave-like tunnelling between branches, on forces from r²SCAN+rVV10", "program": "The DFT code, phono3py 4.13 and FourPhonon 1.3, with our own scripts for the force constants", "known_error": "In our test of r²SCAN+rVV10 near 300 K on 14 crystals of layers or chains, and none of molecules, it was typically a factor of 1.4 from the measured value, and mostly too high. None of those was a metal or a magnet, or held hydrogen."}, "notes": ["Ni and Pd are ordered here on sites with like surroundings, over which a real sample may mix them at random. The conductivity is the ordered model's. Scattering by disorder is left out, so the disordered alloy's may be several times lower, above all where it mixes unlike masses.", "The conductivity is a mean over directions, for the perfect lattice as it is at 0 K, whether or not that survives to this temperature.", "The force constants were fitted to the forces in 118 randomly displaced supercells, without the long-range forces of Born charges, which need a gap.", "Across weak bonds the value is the least sure: in three layered crystals, other random supercells moved it by 11 to 24%, and the ratio of the best direction to the worst by up to 37%.", "The strongest bonds set the cubic forces' share, which says little of a loosely held atom.", "The carriers' medians are weighted by the heat that each mode carries, and that of the free path needn't be the product of the other two. These medians follow whichever modes still carry the heat, so more scattering can raise them.", "The carriers' speed along a direction is only its part that way, and the figures that name no direction are of the mean.", "Branches are counted from the lowest at each wavevector.", "The phonons' mesh has 770 wavevectors, and a listed mode's share of the heat is that of all its equivalent wavevectors together. The modes nearest Γ also stand for the longer waves that the mesh misses, so their shares, and those of the lowest frequencies, depend on the mesh.", "Tunnelling between branches is in the conductivity, and is left out of the shares of the heat and of the medians.", "An element's sites are numbered in the order in which the structure lists them.", "The heat capacity and the diffusivity too are the vibrations' alone.", "The supercells' electrons are smeared by 0.2 eV, which weakens any anomaly that comes from the Fermi surface.", "Wavevectors q are in the reciprocal axes of the conventional cell."], "caution": "The crystal's structure or ground state is in some doubt; see the notes after the results.", "values": {"conductivity_W_per_m_K": 6.1, "conductivity_by_axis_W_per_m_K": {"a": 8.5, "b": 1.1, "c": 7.3}, "principal_conductivities_W_per_m_K": [1.1, 6.9, 10], "isotopically_pure_conductivity_W_per_m_K": 6.1, "conductivity_in_100_nm_grains_W_per_m_K": 4.0, "conductivity_by_axis_within_one_100_nm_grain_W_per_m_K": {"a": 5.4, "b": 0.68, "c": 4.9}, "frequency_below_which_heat_is_carried_in_100_nm_grains_cm-1": {"50%": 73, "90%": 167}, "percent_of_heat_by_the_lowest_three_branches_in_100_nm_grains": 49, "lattice_thermal_diffusivity_mm2_per_s": 3.1, "isochoric_heat_capacity_MJ_per_m3_K": 1.97, "heat_carriers": {"median_free_path_nm": 36, "median_speed_km_per_s": 3.5, "median_lifetime_ps": 9.7, "percent_of_heat_capacity_that_carries_half_the_heat": 1.1}, "heat_carriers_along_the_best_direction": {"median_speed_km_per_s": 3.1, "median_lifetime_ps": 9.1, "percent_of_heat_capacity_that_carries_half_the_heat": 0.69}, "heat_carriers_along_the_worst_direction": {"median_speed_km_per_s": 1.5, "median_lifetime_ps": 28, "percent_of_heat_capacity_that_carries_half_the_heat": 0.14}, "frequency_below_which_heat_is_carried_cm-1": {"50%": 49, "90%": 141}, "percent_of_heat_by_frequency_cm-1": {"0 to 40": 30, "40 to 60": 29, "60 to 80": 11, "80 to 100": 10, "100 to 120": 7, "120 to 140": 3, "140 to 160": 3, "160 to 180": 2, "180 to 200": 1, "over 200": 4}, "percent_of_heat_by_branch": {"1": 15, "2": 27, "3": 22, "4": 7, "5": 6, "6": 5, "7 to 36": 19}, "modes_that_carry_the_most_heat": [{"branch": 2, "at": "q = (1/5, 1/7, −1/11)", "equivalent_wavevectors": 4, "frequency_cm-1": 29, "speed_km_per_s": 4.5, "lifetime_ps": 70, "percent_of_heat": 3.9}, {"branch": 3, "at": "q = (1/5, 1/7, 0)", "equivalent_wavevectors": 4, "frequency_cm-1": 48, "speed_km_per_s": 7.3, "lifetime_ps": 21, "percent_of_heat": 3.0}, {"branch": 2, "at": "q = (1/5, 0, −1/11)", "equivalent_wavevectors": 2, "frequency_cm-1": 29, "speed_km_per_s": 4.7, "lifetime_ps": 83, "percent_of_heat": 2.7}, {"branch": 3, "at": "q = (0, 1/7, 1/11)", "equivalent_wavevectors": 4, "frequency_cm-1": 43, "speed_km_per_s": 6.7, "lifetime_ps": 21, "percent_of_heat": 2.5}, {"branch": 2, "at": "q = (1/5, 1/7, 0)", "equivalent_wavevectors": 4, "frequency_cm-1": 27, "speed_km_per_s": 4.0, "lifetime_ps": 54, "percent_of_heat": 2.3}, {"branch": 3, "at": "q = (0, 2/7, 1/11)", "equivalent_wavevectors": 4, "frequency_cm-1": 45, "speed_km_per_s": 6.4, "lifetime_ps": 24, "percent_of_heat": 2.0}, {"branch": 2, "at": "q = (0, 1/7, 1/11)", "equivalent_wavevectors": 4, "frequency_cm-1": 31, "speed_km_per_s": 4.5, "lifetime_ps": 37, "percent_of_heat": 2.0}, {"branch": 3, "at": "q = (1/5, 2/7, 0)", "equivalent_wavevectors": 4, "frequency_cm-1": 49, "speed_km_per_s": 6.5, "lifetime_ps": 22, "percent_of_heat": 2.0}], "heat_capacity_weighted_anharmonic_linewidth_percent_of_frequency": 2.0, "cubic_forces_at_classical_thermal_displacements_percent_of_harmonic": 17, "four_phonon_percent_of_heat_carrying_phonons_scattering": 10, "tunnelling_percent_of_conductivity": 4}, "structure": {"cell": {"a": 12.262, "b": 7.269, "c": 5.463, "beta": 115.7}, "sites": [["Ni", "4c", 0.25, 0.25, 0], ["Pd", "4e", 0, 0.2788, 0.25], ["S", "8f", 0.0696, 0.1884, 0.9457], ["S", "8f", 0.197, 0.3299, 0.5705]], "relaxed_in": "r²SCAN+rVV10", "starting_structure": "a calculated one from the Alexandria database"}, "ground_state": {"method": "r²SCAN+rVV10", "program": "dft", "energy_above_hull_meV_per_atom": 138, "magnetic_order": "none"}, "notes_on_the_results": {"notes": ["The direction of the lowest principal value lies along b.", "In r²SCAN+rVV10 the crystal has no gap, or one of under 0.1 eV. Heat that electrons carry, which is most of a good metal's, is left out, and so is their scattering of phonons. In our test, InAs, InSb and black phosphorus, whose calculated gaps are under 0.1 eV, came within 13% of their measured conductivities. Cu, TiC and θ-TaN came within 15% of the lattice's part in published calculations that have that scattering, but W was 4 times as high. Al was about 2 to 3.5 times as high as published even without it. TiN, HfN, TaC and NbC, which were checked for their high values, were 4 to 9 times as high as published lattice parts.", "The conductivity would be 11% higher without four-phonon scattering, and 2% lower in the relaxation-time approximation.", "Our own correction for the longest sound waves, which phono3py's mesh samples poorly, gives 10% of the conductivity.", "The grains' walls are taken to scatter every phonon. The conductivity in grains includes 0.25 W/(m K) of tunnelling, which was calculated again with the walls' scattering added to the modes' widths. The values by axis within one grain include tunnelling.", "Tunnelling isn't calculated again for the mean values without four-phonon scattering and with one isotope of each element, but is held at 0.24 W/(m K).", "By the fitted force constants, the lowest optical mode at Γ is 49 cm⁻¹, moving the atoms mostly along b, with 59% of its kinetic energy on Ni and 40% on S (37% on S2); and the lowest mode of the waves that double the cell, at the zone-boundary point q = (1, 0, 0), is 22 cm⁻¹, with 43% of its kinetic energy on S (22% on S2 and 22% on S1), 37% on Pd and 20% on Ni. Under 40 cm⁻¹ the fit can be off by tens of cm⁻¹, and can hide a weak instability. A mode can be low because its atoms are heavy, so these shares needn't show which atom is held most loosely.", "A separate calculation of its harmonic spectrum, by frozen waves, found no imaginary mode at its own wavevectors.", "The remaining notes are on the crystal's structure and ground state.", "The crystal's relaxation moved far from the starting structure.", "The ground state's bands, in r²SCAN+rVV10, touch or overlap only slightly, and that functional can close a real gap."]}, "run_times": {"this_property": ["Drawing of randomly displaced supercells: 2 s on 4 vCPUs (AMD EPYC).", "r²SCAN+rVV10 single point, 122 runs: from 9 s (48 atoms, 18 k-points) to 95 s (60 atoms, 32 k-points) on 16 vCPUs, summing to 75 min.", "phono3py and FourPhonon, phonon Boltzmann transport with three-phonon scattering and randomly sampled four-phonon processes, after a fit of force constants to given forces (12 atoms, 770 three-phonon q-points): 5.4 min on 16 vCPUs (AMD EPYC).", "Together these used 21 vCPU-hours."]}}